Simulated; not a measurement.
{"formula": "Mg3HgO4", "space_group": "Pmn2_1", "property": "elastic stiffness", "method": {"name": "r²SCAN, from the stresses under strains of about 1% with the atoms relaxed, at 0 K", "program": "dft", "known_error": "In our tests of r²SCAN on semiconductors and insulators without moments, the bulk modulus was typically 6% from the measured one (167 crystals), and the shear modulus 4%, mostly too high (57)."}, "notes": ["The constants are the independent ones, in Voigt's notation, with x along a and y in the plane of a and b.", "The first three moduli are a polycrystal's, as Hill's means of Reuss's and Voigt's bounds, and they give the sound speeds and the Debye temperature. The hydrostatic bulk modulus is a single crystal's, in the limit of zero pressure. The minimum conductivity is Cahill's estimate of what vibrations alone would carry in the same solid fully disordered, at high temperature, and isn't the crystal's.", "An elastically stable crystal can still have unstable vibrations.", "The values leave out spin–orbit coupling.", "The remaining notes are on the crystal's structure and ground state.", "The gap in r²SCAN is typically 20 to 30% too narrow, by our tests."], "structure": {"cell": {"a": 6.709, "b": 5.802, "c": 5.372}, "sites": [["Mg", "2a", 0, 0.1748, 0], ["Mg", "4b", 0.2488, 0.6645, 0.9991], ["Hg", "2a", 0, 0.8349, 0.4976], ["O", "2a", 0, 0.2065, 0.3661], ["O", "2a", 0, 0.8409, 0.9268], ["O", "4b", 0.225, 0.3499, 0.8647]], "relaxed_in": "r²SCAN", "starting_structure": "a calculated one from the Alexandria database"}, "values": {"bulk_modulus_GPa": 117, "shear_modulus_GPa": 37.9, "young_modulus_GPa": 103, "poisson_ratio": 0.35, "elastically_stable": true, "elastic_constants_GPa": {"C11": 170, "C12": 95.1, "C13": 87.5, "C22": 168, "C23": 86.9, "C33": 177, "C44": 36.0, "C55": 37.0, "C66": 35.6}, "density_g_per_cm3": 5.36, "hydrostatic_bulk_modulus_GPa": 117, "bulk_modulus_bounds_GPa": [117, 117], "shear_modulus_bounds_GPa": [37.8, 38.1], "universal_anisotropy_index": 0.04, "bulk_over_shear_modulus": 3.09, "young_moduli_along_x_y_z_GPa": [105, 104, 119], "linear_compressibilities_along_x_y_z_per_TPa": [2.8, 2.89, 2.85], "longitudinal_sound_speed_km_per_s": 5.59, "transverse_sound_speed_km_per_s": 2.66, "mean_sound_speed_km_per_s": 2.99, "debye_temperature_K": 378, "minimum_lattice_thermal_conductivity_W_per_m_K": 1.1}, "ground_state": {"method": "r²SCAN", "program": "dft", "energy_above_hull_meV_per_atom": 128, "magnetic_order": "none"}, "run_times": {"this_property": ["r²SCAN relaxation in a fixed cell for the elastic constants, 6 runs (16 atoms, 96 k-points): from 29 s to 50 s (both of those: 4 steps) on 4 vCPUs, summing to 4.0 min.", "r²SCAN relaxation in a fixed cell for the elastic constants (16 atoms, 96 k-points, 4 steps): 14 s on 16 vCPUs (AMD EPYC).", "Together these used 20 vCPU-minutes."]}}